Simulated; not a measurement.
{"material": "amorphous Al₇₈B₁₃Si₉ oxynitride with 10% N", "family": "silicate glasses and oxynitrides", "design": {"base": "Al", "second": "B", "second_percent": 13, "third": "Si", "third_percent": 9, "fourth": null, "fourth_percent": 0, "nitrogen": 10}, "nominal_atomic_percent": {"Al": 31.56, "B": 5.26, "N": 5.95, "O": 53.58, "Si": 3.64}, "method": "One cell of this glass, which learned potentials quenched from the melt and DFT then relaxed. One cell's values scatter about the glass's. Springs kept the hot anions from pairing. So fast a quench leaves more disorder than a real glass has, and the composition may really crystallise or unmix. VASP then calculated the cells in r²SCAN+rVV10 at one k-point, without spin. A cell counts as relaxed if no force is over 0.15 eV/Å. A learned potential proposes how the ions follow a strain or a field, and directions in which it slides are pinned. That can leave one cell's modulus a fifth too high. The moduli are Voigt's averages, an upper bound. Neighbours are counted within 1.32 times the cation's usual distance to its three nearest anions, and their means are over the cations. The mean bond length averages each kind of bond's median. The formation energy is from the elements' crystals and molecules, whose runs had their own cutoff and k-meshes, with no correction. The electrons' responses are plain r²SCAN's. The spectrum is of independent electrons on a finer mesh, with the empty bands raised by HSE06's shift. Tauc's line is fitted where α is 30,000 to 200,000 per cm, and no gap is given where it ends well below the cells' lowest transitions. The index is at 633 nm, from ε∞ in a finite field, with that spectrum's dispersion.", "check_against_measurements": {"summary": "Against measurements on dense films and bulk glasses of oxides and oxynitrides, this method's mean error, and its root-mean-square error in a change, were: density 1% low and 5% (45 cases); Young's modulus 18% low and 21% (29 cases); index 1% high and 3% (34 cases); dielectric constant κ 3% low and 37% (76 cases); Tauc gap 13% low and 23% (31 cases, and 1 with no value). Over amorphous materials of all sorts, they were 1% high and 2% for 50 bond lengths, and 1% high and 13% for 53 coordination numbers. No formation energy or thermal conductivity was compared.", "properties": {"density": {"bar": "met", "least_change_taken_as_resolved": "12%"}, "Young's modulus": {"bar": "missed, with an error in a change of 21% (23% among films), against a bar of 11% and 64% for predicting no change", "least_change_taken_as_resolved": "26%"}, "refractive index": {"bar": "missed, with an error in a change of 4.1% among films, against a bar of 3.5% and 19% for predicting no change", "least_change_taken_as_resolved": "7%"}, "dielectric constant κ": {"bar": "missed, with an error in a change of 37% (45% among films), against a bar of 15% and 90% for predicting no change", "least_change_taken_as_resolved": "57%"}, "Tauc gap": {"bar": "missed, with an error in a change of 23%, against a bar of 9% and 39% for predicting no change", "least_change_taken_as_resolved": "26%"}, "mean bond length": {"bar": "missed, with an error in a change of 2.7% among films, against a bar of 2% and 22% for predicting no change", "least_change_taken_as_resolved": "4%"}, "mean coordination number": {"bar": "missed, with an error in a change of 13% (15% among films), against a bar of 10% and 69% for predicting no change", "least_change_taken_as_resolved": "17%"}}}, "atoms_in_the_cell": {"Al": 31, "B": 5, "N": 6, "O": 53, "Si": 4}, "density_g_per_cm3": 2.844, "youngs_modulus_gpa": 143.885, "mean_coordination": 4.35, "mean_bond_length_angstrom": 1.766, "formation_energy_ev_per_atom": -2.878, "static_dielectric_constant": 6.728, "refractive_index": 1.656, "tauc_gap_ev": 5.765, "bulk_modulus_gpa": 104.071, "shear_modulus_gpa": 56.667, "electronic_dielectric_constant": 2.7, "hse06_gap_between_levels_at_gamma_ev": 5.068, "failures": [], "structure_from_the_learned_potential": {"cubic_cell_side_angstrom": 10.443, "positions_angstrom": {"Al": [[4.538, 6.281, 2.645], [4.085, 2.434, 0.774], [6.41, 2.896, 6.754], [5.228, 5.394, 5.568], [6.218, 3.793, 9.505], [1.041, 3.009, 6.89], [1.312, 8.415, 8.466], [4.501, 9.565, 7.568], [7.602, 1.78, 4.222], [1.282, 3.219, 9.637], [8.878, 7.799, 6.945], [4.719, 3.252, 4.024], [2.334, 6.853, 4.832], [9.007, 4.797, 7.97], [3.451, 5.159, 10.032], [3.775, 9.136, 4.393], [7.033, 2.995, 1.646], [10.218, 5.4, 5.225], [6.331, 6.536, 8.876], [8.425, 9.134, 4.174], [2.402, 7.708, 1.104], [0.061, 0.495, 10.227], [7.387, 5.032, 3.297], [9.968, 1.839, 1.945], [2.101, 0.314, 7.846], [6.633, 10.148, 5.818], [10.359, 9.182, 2.546], [8.298, 5.701, 0.233], [10.059, 6.619, 2.785], [7.071, 7.844, 1.735], [3.673, 2.577, 8.199]], "B": [[6.601, 8.786, 8.207], [2.532, 2.608, 3.358], [7.498, 5.43, 6.27], [8.198, 1.597, 10.128], [0.063, 2.707, 4.146]], "N": [[3.185, 3.258, 9.856], [9.343, 2.113, 3.679], [8.904, 6.009, 6.483], [6.539, 3.055, 3.393], [0.131, 8.475, 7.017], [8.769, 8.149, 2.671]], "O": [[7.843, 4.561, 1.521], [1.286, 5.874, 6.311], [4.642, 0.816, 0.765], [9.888, 6.102, 1.096], [6.985, 1.485, 5.915], [6.304, 5.955, 7.055], [5.398, 2.971, 8.173], [3.446, 6.226, 1.172], [0.895, 6.228, 4.006], [1.24, 0.436, 6.26], [3.668, 7.471, 3.672], [2.814, 6.006, 8.559], [3.4, 2.886, 2.328], [3.368, 9.042, 0.829], [1.028, 7.915, 2.186], [6.907, 5.514, 4.949], [3.937, 10.243, 3.112], [0.033, 3.777, 8.146], [1.126, 2.586, 3.175], [5.405, 8.19, 8.577], [7.289, 0.007, 4.048], [3.655, 6.18, 6.02], [7.581, 4.999, 9.171], [5.179, 5.353, 9.586], [1.39, 4.871, 10.402], [10.234, 9.54, 4.369], [2.814, 9.002, 7.759], [5.873, 9.069, 1.731], [0.277, 3.484, 5.323], [7.239, 7.078, 0.159], [9.129, 5.37, 3.706], [7.539, 2.515, 9.444], [3.13, 2.492, 4.541], [0.023, 0.133, 1.564], [7.887, 8.757, 5.775], [7.785, 3.995, 6.77], [1.286, 7.489, 10.05], [8.893, 0.551, 9.635], [5.637, 3.266, 0.665], [9.695, 6.061, 9.153], [3.823, 0.82, 7.813], [8.271, 1.804, 1.139], [1.61, 1.979, 8.239], [1.116, 10.045, 9.214], [4.449, 5.014, 3.834], [0.374, 2.207, 0.334], [2.704, 3.802, 7.057], [5.191, 3.622, 5.738], [6.305, 6.453, 2.607], [7.691, 7.988, 8.268], [2.133, 8.667, 5.109], [6.391, 10.009, 7.64], [4.893, 9.475, 5.737]], "Si": [[4.495, 9.908, 1.606], [2.632, 5.448, 7.097], [0.416, 6.11, 10.225], [0.769, 9.41, 5.752]]}}, "structure_relaxed_by_dft": {"cubic_cell_side_angstrom": 10.415, "positions_angstrom": {"Al": [[4.523, 6.264, 2.635], [4.079, 2.439, 0.776], [6.384, 2.888, 6.734], [5.205, 5.391, 5.554], [6.198, 3.789, 9.481], [1.04, 2.975, 6.874], [1.32, 8.387, 8.441], [4.497, 9.545, 7.553], [7.566, 1.771, 4.204], [1.284, 3.211, 9.621], [8.861, 7.782, 6.931], [4.695, 3.245, 4.011], [2.33, 6.843, 4.814], [8.98, 4.773, 7.934], [3.442, 5.154, 10.01], [3.765, 9.124, 4.378], [7.017, 2.973, 1.633], [10.194, 5.377, 5.209], [6.318, 6.527, 8.856], [8.386, 9.096, 4.154], [2.396, 7.695, 1.097], [0.069, 0.487, 10.208], [7.367, 5.007, 3.28], [9.962, 1.833, 1.959], [2.1, 0.313, 7.825], [6.616, 10.119, 5.806], [10.333, 9.147, 2.542], [8.28, 5.675, 0.223], [10.04, 6.59, 2.779], [7.055, 7.817, 1.725], [3.661, 2.572, 8.181]], "B": [[6.598, 8.778, 8.208], [2.518, 2.578, 3.36], [7.479, 5.43, 6.239], [8.172, 1.574, 10.106], [0.05, 2.689, 4.148]], "N": [[3.179, 3.26, 9.837], [9.305, 2.101, 3.688], [8.881, 5.996, 6.454], [6.512, 3.052, 3.38], [0.135, 8.463, 7.001], [8.745, 8.114, 2.657]], "O": [[7.834, 4.535, 1.507], [1.272, 5.863, 6.296], [4.648, 0.826, 0.742], [9.857, 6.08, 1.092], [6.952, 1.478, 5.896], [6.282, 5.954, 7.037], [5.38, 2.97, 8.153], [3.433, 6.212, 1.167], [0.902, 6.199, 3.99], [1.227, 0.464, 6.239], [3.67, 7.466, 3.656], [2.798, 6.008, 8.544], [3.408, 2.858, 2.343], [3.364, 9.028, 0.814], [1.029, 7.885, 2.181], [6.877, 5.511, 4.921], [3.93, 10.237, 3.098], [0.027, 3.752, 8.126], [1.113, 2.555, 3.159], [5.394, 8.177, 8.573], [7.258, 10.415, 4.031], [3.642, 6.18, 6.006], [7.562, 4.977, 9.137], [5.163, 5.345, 9.552], [1.385, 4.859, 10.375], [10.193, 9.506, 4.359], [2.814, 8.978, 7.725], [5.868, 9.053, 1.724], [0.283, 3.471, 5.315], [7.223, 7.056, 0.151], [9.106, 5.341, 3.693], [7.506, 2.498, 9.431], [3.104, 2.469, 4.555], [0.033, 0.125, 1.566], [7.858, 8.727, 5.763], [7.761, 3.98, 6.742], [1.283, 7.476, 10.024], [8.873, 0.53, 9.604], [5.617, 3.283, 0.671], [9.667, 6.043, 9.118], [3.821, 0.821, 7.781], [8.256, 1.78, 1.148], [1.629, 1.975, 8.236], [1.124, 10.016, 9.192], [4.412, 5.002, 3.824], [0.372, 2.201, 0.336], [2.695, 3.795, 7.043], [5.168, 3.619, 5.721], [6.287, 6.422, 2.584], [7.682, 7.966, 8.258], [2.125, 8.66, 5.082], [6.383, 9.997, 7.631], [4.884, 9.454, 5.72]], "Si": [[4.492, 9.894, 1.592], [2.618, 5.441, 7.082], [0.414, 6.098, 10.195], [0.762, 9.398, 5.737]]}}, "run_times": ["melt and quench on the learned potential PET-MAD-S 1.6 (with VASP's single points, to correct its pressure), 6 runs (99 to 101 atoms): 4,164 to 7,810 s each on 4 vCPUs (AMD EPYC).", "r²SCAN+rVV10 relaxation in VASP, 6 runs (99 to 101 atoms): 129 to 277 s each on 16 vCPUs (AMD EPYC, Intel Xeon).", "r²SCAN response to a field in VASP, 4 runs (99 to 101 atoms): 257 to 974 s each on 16 vCPUs (Intel Xeon).", "r²SCAN+rVV10 force constants in VASP, 4 runs (99 to 101 atoms): 289 to 742 s each on 16 vCPUs (AMD EPYC, Intel Xeon).", "r²SCAN+rVV10 elastic constants in VASP, 6 runs (99 to 101 atoms): 430 to 745 s each on 16 vCPUs (AMD EPYC, Intel Xeon).", "HSE06 levels in VASP, 4 runs (99 to 101 atoms): 62 to 134 s each on 16 vCPUs (AMD EPYC, Intel Xeon).", "r²SCAN optical spectrum in VASP, 4 runs (99 to 101 atoms): 140 to 426 s each on 16 vCPUs (AMD EPYC, Intel Xeon)."]}